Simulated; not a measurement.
{"formula": "SrBeF4", "space_group": "P2_1/c", "property": "elastic stiffness", "method": {"name": "r²SCAN, from the stresses under strains of about 1% with the atoms relaxed, at 0 K", "program": "dft", "known_error": "In our tests of r²SCAN on semiconductors and insulators without moments, the bulk modulus was typically 6% from the measured one (167 crystals), and the shear modulus 4%, mostly too high (57)."}, "notes": ["The constants are the independent ones, in Voigt's notation, with x along a and y in the plane of a and b.", "The first three moduli are a polycrystal's, as Hill's means of Reuss's and Voigt's bounds, and they give the sound speeds and the Debye temperature. The hydrostatic bulk modulus is a single crystal's, in the limit of zero pressure. The minimum conductivity is Cahill's estimate of what vibrations alone would carry in the same solid fully disordered, at high temperature, and isn't the crystal's.", "An elastically stable crystal can still have unstable vibrations.", "The remaining notes are on the crystal's structure and ground state.", "The gap of a halide in r²SCAN is typically 25 to 35% too narrow, by our tests."], "values": {"bulk_modulus_GPa": 59.7, "shear_modulus_GPa": 27.0, "young_modulus_GPa": 70.4, "poisson_ratio": 0.3, "elastically_stable": true, "elastic_constants_GPa": {"C11": 83.8, "C12": 52.9, "C13": 22.6, "C22": 110, "C23": 51.8, "C33": 122, "C44": 28.4, "C55": 19.1, "C66": 38.8, "C15": -9.8, "C25": 1.2, "C35": -7.4, "C46": 7.9}, "density_g_per_cm3": 3.88, "hydrostatic_bulk_modulus_GPa": 56.1, "bulk_modulus_bounds_GPa": [56.1, 63.4], "shear_modulus_bounds_GPa": [24.2, 29.8], "universal_anisotropy_index": 1.3, "bulk_over_shear_modulus": 2.21, "young_moduli_along_x_y_z_GPa": [52.3, 60.2, 93.1], "linear_compressibilities_along_x_y_z_per_TPa": [10.5, 0.95, 6.33], "longitudinal_sound_speed_km_per_s": 4.97, "transverse_sound_speed_km_per_s": 2.64, "mean_sound_speed_km_per_s": 2.95, "debye_temperature_K": 380, "minimum_lattice_thermal_conductivity_W_per_m_K": 1.1}, "structure": {"cell": {"a": 5.315, "b": 8.209, "c": 8.572, "beta": 127.76}, "sites": [["Sr", "4e", 0.0357, 0.1907, 0.3334], ["Be", "4e", 0.4318, 0.5475, 0.6835], ["F", "4e", 0.2064, 0.0889, 0.6794], ["F", "4e", 0.2395, 0.6811, 0.528], ["F", "4e", 0.3036, 0.5464, 0.8047], ["F", "4e", 0.4105, 0.1221, 0.1009]], "relaxed_in": "r²SCAN", "starting_structure": "a calculated one from the Materials Project"}, "ground_state": {"method": "r²SCAN", "program": "dft", "energy_above_hull_meV_per_atom": 7, "magnetic_order": "none"}, "notes_on_the_results": {"notes": ["The remaining notes are on the crystal's structure and ground state.", "The crystal lies 7 meV per atom above another structure of this formula, one built by analogy with a form of SrBeH₄, in space group P2_1/c too but with its atoms arranged differently."]}, "run_times": {"this_property": ["r²SCAN relaxation in a fixed cell for the elastic constants, 9 runs (24 atoms, 72 k-points): from 10 s (2 steps) to 22 s (5 steps) on 16 vCPUs (AMD EPYC), summing to 2.4 min."]}}